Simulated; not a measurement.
{"formula": "Ag2Zn", "space_group": "C2/c", "property": "orbital make-up of the electronic states", "method": {"name": "r²SCAN, with Löwdin's projections of the states", "program": "our DFT code", "known_error": "In our tests on 61 crystals, our DFT code and VASP agreed within 0.05 eV on a centre and 1 point on a share nine times in ten, but another choice of orbitals often changes a share by 10 to 60% of itself, and typically moves a centre by 0.1 eV, or by 0.3 for an early metal's d and 0.7 for a metal's p."}, "notes": ["Our DFT code projects the states on free atoms' orbitals, made orthogonal by Löwdin's method, and our own script averages over energy, so counts and shares are approximate.", "A shell's centre is the mean energy of the middle 80% of its filled states, over all its element's atoms, and its marks are the means around their 10% and 90% points. Its count includes its share of the bonds, so a formally empty shell has one too.", "In our tests against measurement (in arXiv:1505.05245 and arXiv:2007.11150), r²SCAN put the d states of Zn and Cd 1.6 to 3.2 eV too high.", "Energies are from the Fermi level, and states are counted down to −12 eV, or −17 for Zn 3d. A shell may have gaps between its marks, so its centre is a mean and needn't be a level. Weight in a distant band can pull a mark far out, and the centre too.", "Densities of states are of both spins, and are converged to about 5%, except beside narrow peaks and in dips. Those at the Fermi level are averaged over about 0.1 eV, so beside a steep edge they take in its tail."], "caution": "Some of these results are doubtful; see the notes after them.", "values": {"filled_shells": {"Ag 4d": {"electrons_per_atom": 9.9, "centre_eV": -5.12, "lower_mark_eV": -6.5, "upper_mark_eV": -3.8}, "Zn 3d": {"electrons_per_atom": 10.0, "centre_eV": -7.71, "lower_mark_eV": -7.9, "upper_mark_eV": -7.0}}, "states_at_the_fermi_level_per_eV_per_atom": 0.25, "mean_states_per_eV_per_atom_in_ranges_from_the_fermi_level": {"−1.5 to 0 eV": 0.26, "−0.3 to 0 eV": 0.25, "0 to 0.3 eV": 0.25, "0 to 1.5 eV": 0.26}, "shares_at_the_fermi_level_percent": {"Ag 4d": 9, "Zn 3d": 1, "the rest": 90}, "states_at_the_fermi_level_per_eV_per_atom_of_its_element": {"Ag 4d": 0.034, "Zn 3d": 0.004}}, "structure": {"cell": {"a": 8.35, "b": 4.963, "c": 5.583, "beta": 122.91}, "sites": [["Ag", "8f", 0.1697, 0.0929, 0.2501], ["Zn", "4e", 0, 0.5902, 0.25]], "relaxed_in": "r²SCAN", "starting_structure": "a guess, made by putting other elements into another crystal's structure, and relaxing or resizing it with learned potentials"}, "ground_state": {"method": "r²SCAN", "program": "our DFT code", "energy_above_hull_meV_per_atom": 21, "magnetic_order": "none"}, "notes_on_the_results": {"notes": ["Within 1.5 eV of the Fermi level the density of states, per eV and atom and averaged over about 0.1 eV, is highest (0.28) at −0.90 eV. Within 1.5 eV of the Fermi level it is lowest (0.24) at the upper end of that range.", "The rest of the states lies in shells that aren't named, such as most elements' outer s, or in no orbital, as between the atoms. At the Fermi level it is so large that the named shells are a poor description. Most metals' empty p shells aren't projected on, so their neighbours' counts and shares take in part of that weight.", "The remaining notes are on the crystal's structure and ground state.", "The crystal lies 21 meV per atom above another structure of this formula, one from Alexandria in space group P-62m."]}, "run_times": {"this_property": ["Our DFT code, r²SCAN single point with density of states (6 atoms, 10×10×10 k-mesh, 18×18×18 k-mesh for the density of states): 53 s on 16 vCPUs (Intel Xeon)."]}}